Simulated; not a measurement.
{"title": "XeF₂ breaking its Xe–F bond, on bare C54-TiSi₂(001)", "sort": "an etchant's dissociation", "process": "chemical etching, by neutral molecules or atoms in a vacuum, with no ions, light or solvent", "equation": "the surface + XeF₂(g) → 2 F (each on 1 Ti) + Xe (resting on 1 Ti)", "notation": "A star marks an atom that is bound to the rest of the solid, a dot a dangling bond, and (g) one molecule or atom in the gas.", "surface": "bare C54-TiSi₂(001).", "molecules": ["XeF₂, xenon difluoride"], "series": [{"series": "A molecule breaks one of its bonds on a bare surface (the surface: bare C54-TiSi₂(001))", "what_changes": "the etchant", "here": "XeF₂"}, {"series": "A molecule breaks one of its bonds on a bare surface (the etchant: XeF₂)", "what_changes": "the surface and its site", "here": "bare C54-TiSi₂(001)"}], "method": {"slab": "The slab was cut from the bulk crystal, with 4 atomic layers. The lowest 2 are held at the bulk's places. For this record DFT relaxed all but the 48 held atoms of the slab's 96 (Ti₃₂Si₆₄), in a periodic cell of 12.55 by 12.62 Å at 98° (1.57 nm²) that is 25 Å high.", "dft": "Plane-wave PAW DFT, with a cutoff of 570 eV (around which the plane waves fade out), a 3×3 mesh of k-points centred on Γ, Gaussian smearing of 0.2 eV and a dipole correction. Each gas is one molecule in a box, at the same cutoff. Structures were converged on r²SCAN+rVV10's own forces, to 0.03 eV/Å unless a doubt says otherwise, by our optimiser, in which a learned potential only chooses the next point. Each energy is then a single point with a search for lower electronic states, magnetic ones included. The values in rev-vdW-DF2 and RPBE are such single points on r²SCAN+rVV10's structures, and not those methods' own minima or saddles. RPBE has no dispersion term, so can put a state that dispersion binds, as it does a large adsorbed molecule, far too high.", "search": "Paths were searched with the potential PET-MAD (PET-MAD-S 1.6, learned from r²SCAN without spin), with D3(BJ) added. From 3 choices of reacting atoms it relaxed 80 poses with the bonds half made, tried to climb from 15 of them to saddles, and drove the bonds from 10 other starts, and found 10 paths, repeats included. The choices were of these sorts: with only F drawn to Si; with only F drawn to Ti. One of the lowest paths was then tried in DFT. A lower path, or another reaction altogether, may exist. Any barrier between the gas and the path's start wasn't searched for in DFT. Beside those counts, a second search from 25 new starts, with another learned potential, offered DFT no further path. The lowest product was sought from poses of the whole gas, and then by 578 relaxations in another learned potential, with the fragments set down at random sites or as in like cases' products. DFT relaxed 2 of the forms that those searches gave. The times that are listed leave out those searches' runs on the potentials.", "zero_point_terms": "They are harmonic, from the vibrations of 8 atoms at and around the reacting bonds, with all the others held."}, "known_errors": ["This sort of step hasn't been checked against measurements. Where 17 saddles from the same search were set against experiments, mostly for small molecules on silicon and metals, r²SCAN+rVV10's energy from the gas was off by 0.38 eV on average (70% of their mean size), and too low in 16. In a related check of 14 measured bonds of H, O, Cl and I atoms to metals, r²SCAN+rVV10 overbound by a mean 12% (28% in the four with a halogen), where RPBE erred by 5%.", "In a random 44 steps with a whole barrier, a harder search from another seed moved that by a mean 0.04 eV (3%), and lowered no highest saddle by over 0.05 eV, but in two it found only a barrier 0.3 or 0.5 eV (5 or 48%) higher. Of eight with a partial or stray path, it lowered one by 1.05 eV (75% of those barriers' mean). Of 11 with no barrier, it gave a saddle in one. ", "Energies are electronic ones, extrapolated to no smearing, with no zero-point, thermal or entropy terms and no spin–orbit coupling. They hold for this slab and coverage, and the slab's size wasn't varied for this case."], "doubts": ["Some of these results are doubtful; see the notes after them."], "reacting_bonds": {"mechanism_searched": "One Xe–F bond parts. The halves were drawn towards open atoms of the surface, but are free to end anywhere, or to part further.", "site_and_mechanism": "with only F drawn to Ti", "bonds_to_break": ["F98–Xe97"], "pairs_that_the_search_drew_together": ["Ti73–F98"]}, "outcome": "No barrier was found along this path. DFT followed it downhill to the reacted state. It starts 0.16 eV below the reactants apart, with the gas's nearest atom 3.3 Å from one of the surface's. The lowest product found with the same fragments as the path's end is another form of 2 F (each on 1 Ti) + Xe (resting on 1 Ti). A separate search gave no usable product with just one of the gas's bonds parted.", "values": [{"quantity": "barrier from the path's start to its end", "definition": "No saddle was found, in r²SCAN+rVV10. The other methods didn't test that.", "eV": {"r²SCAN+rVV10": 0.0}}, {"quantity": "reaction energy", "definition": "The energy of the path's end less that of the reactants apart. It's negative where the step releases energy. The product is the minimum in which this path ends, and may not be the lowest.", "eV": {"r²SCAN+rVV10": -8.53, "rev-vdW-DF2": -8.0, "RPBE": -7.32}, "agreement": "The slab's 2 methods with dispersion agree on the sign, and span 0.53 eV, or 6% of r²SCAN+rVV10's value. RPBE, without dispersion, has the same sign as r²SCAN+rVV10.", "zero_point_term_to_add_eV": {"r²SCAN+rVV10": 0.04}}, {"quantity": "reaction energy to the lowest product found", "definition": "The energy of splitting into the same fragments, to the lowest product of a separate search over sites and conformers, which a learned potential proposed and DFT relaxed. No path to that product was calculated. This case's series take this value. In it Xe97 rests on Ti79; F98 is bonded to Ti73; F99 is bonded to Ti76.", "eV": {"r²SCAN+rVV10": -8.59, "rev-vdW-DF2": -8.06, "RPBE": -7.37}, "agreement": "The slab's 2 methods with dispersion agree on the sign, and span 0.53 eV, or 6% of r²SCAN+rVV10's value. RPBE, without dispersion, has the same sign as r²SCAN+rVV10."}], "notes": ["In rev-vdW-DF2 the atoms' moments differ much from r²SCAN+rVV10's in the path's end.", "In RPBE the atoms' moments differ much from r²SCAN+rVV10's in the path's end."], "states": {"about": "All of these are r²SCAN+rVV10's, unless a key names another method. An atom's number is its place in the cell, and a bonded neighbour is any atom within about 1.3 times the sum of the covalent radii, which at a saddle can be a mere contact. Energies count from the surface before the step, with any arriving gas far away. Bader's charges are left out where their basins were doubtful, and on a slab with covalent bonds between like atoms, where their signs can mislead. Löwdin's are on another scale, and are too positive by the electrons that their orbitals miss, as their mean shows. Atoms' moments are Hirshfeld's. Where a molecule has no bound empty level, its LUMO is a state of its box. A d band's centre is taken from 10 eV below the Fermi level to 5 eV above. The dipole is the whole cell's, and is positive where its positive end is on top.", "in_order": [{"state": "the surface before the step", "is": "a minimum", "bonded_neighbours_Å": {"Ti73": "8 Si at 2.51 to 2.86"}, "loewdin_charges_e": {"Ti73": 0.61, "mean of all atoms": 0.08}, "work_function_eV": 3.84, "d_band_centres_from_the_fermi_level_eV": {"Ti73": 0.67}, "dipole_e_Å": 0.05}, {"state": "the arriving gas", "is": "a molecule of XeF₂", "lengths_Å": {"F98–Xe97": 1.99}, "bonded_neighbours_Å": {"Xe97": "F98 1.99, F99 1.99", "F98": "Xe97 1.99"}, "loewdin_charges_e": {"Xe97": 1.22, "F98": -0.52, "mean of all atoms": 0.06}, "homo_lumo_gap_eV": {"r²SCAN+rVV10": 4.71}}, {"state": "the path's start", "is": "no minimum, but the point from which DFT's free relaxation began, as the potential's search placed it", "energy_eV": -0.16, "lengths_Å": {"F98–Xe97": 2.13, "Ti73–F98": 3.31}}, {"state": "the path's end", "is": "a minimum", "energy_eV": -8.53, "lengths_Å": {"F98–Xe97": 4.73, "Ti73–F98": 1.8}, "bonded_neighbours_Å": {"Ti73": "F98 1.80, 8 Si at 2.64 to 2.97", "Xe97": "Ti77 3.12", "F98": "Ti73 1.80"}, "loewdin_charges_e": {"Ti73": 0.83, "Xe97": 0.14, "F98": -0.45, "mean of all atoms": 0.07}, "moments_muB": {"cell": 1.3, "Ti73": 0.03, "Xe97": 0.01, "F98": 0.0}, "work_function_eV": 4.09, "dipole_e_Å": -0.19, "other_bonds_since_the_reactants": "Ti74–F99 and Ti77–Xe97 formed, and Si81–Si93, Si82–Si94 and Xe97–F99 parted"}]}, "structures": {"about": "Positions in Å of the reacting groups and the atoms that hold them, with the vacuum along +z. The minima and saddles are r²SCAN+rVV10's. The slab is periodic in its plane, so two bonded atoms may be printed a cell apart.", "the path's start": "Ti73 0.46 2.34 12.51; Ti74 4.03 -0.78 12.40; Ti77 4.95 3.90 12.39; Xe97 1.34 0.68 17.07; F98 0.54 2.21 15.82; F99 2.13 -0.81 18.29", "the path's end": "Ti73 0.44 2.38 12.60; Ti74 4.04 -0.79 12.60; Ti77 4.93 3.91 12.40; Xe97 4.74 3.84 15.52; F98 0.36 2.42 14.40; F99 4.09 -0.81 14.40"}, "notes_on_the_results": {"doubts": ["This four-layer slab takes a slight (2×1) distortion, which is calculated and not a measured one. This clean face is metastable. ", "By the path's end, Si81–Si93 and Si82–Si94 parted too. The search didn't ask for that, and the energies include it."]}, "run_times": ["search for the step's paths with the learned potential PET-MAD and D3(BJ) (99 atoms): 1,699 s on 16 vCPUs (AMD EPYC).", "starts for a second search with the learned potential PET-MAD and D3(BJ) (99 atoms): 418 s on 8 vCPUs (AMD EPYC).", "searches for saddles and their ends with a learned potential, and not DFT (99 atoms): 21 s on one shared H100.", "r²SCAN+rVV10 relaxation, with the learned potential PET-MAD choosing the steps, 3 runs (96 to 99 atoms): 211 to 2,580 s each on 16 vCPUs (AMD EPYC, AMD EPYC 9755, Intel Xeon 6975P-C).", "r²SCAN+rVV10 single point, with a search for lower electronic states, 5 runs (96 to 99 atoms): 1,166 to 5,201 s each on 16 vCPUs (AMD EPYC, Intel Xeon, Intel Xeon 6975P-C, Intel Xeon Platinum 8488C).", "r²SCAN+rVV10 relaxation of a molecule in the DFT code, with the learned potential PET-MAD choosing the steps (3 atoms): 23 s on 8 vCPUs (AMD EPYC).", "r²SCAN+rVV10 single point of a molecule in the DFT code, with a search for lower electronic states (3 atoms): 21 s on 8 vCPUs (AMD EPYC).", "r²SCAN+rVV10 search for saddles and their ends in the DFT code, with the learned potential PET-MAD choosing the steps (99 atoms): 1,709 s on 16 vCPUs (AMD EPYC).", "rev-vdW-DF2 single point, with a search for lower electronic states, 2 runs (96 to 99 atoms): 560 to 757 s each on 16 vCPUs (AMD EPYC, AMD EPYC 9755).", "RPBE single point, with a search for lower electronic states, 2 runs (96 to 99 atoms): 702 to 836 s each on 16 vCPUs (AMD EPYC 9755, Intel Xeon).", "rev-vdW-DF2 single point of a molecule in the DFT code, with a search for lower electronic states (3 atoms): 26 s on 8 vCPUs (Intel Xeon).", "RPBE single point of a molecule in the DFT code, with a search for lower electronic states (3 atoms): 15 s on 8 vCPUs (Intel Xeon).", "rev-vdW-DF2 single point, with a search for lower electronic states (99 atoms): 205 s on 32 vCPUs (AMD EPYC).", "RPBE single point, with a search for lower electronic states (99 atoms): 566 s on 32 vCPUs (Intel Xeon).", "r²SCAN+rVV10 force constants by finite differences in the DFT code, 2 runs (96 to 99 atoms): 2,124 to 3,215 s each on 16 vCPUs (AMD EPYC 9755).", "r²SCAN+rVV10 force constants by finite differences in the DFT code (3 atoms): 111 s on 8 vCPUs (Intel Xeon)."]}